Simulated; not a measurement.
{"formula": "Au3P11", "space_group": "Cm", "property": "large polarons", "method": {"name": "r²SCAN, by Fröhlich's model and Feynman's solution of it, from the band masses, the Born charges and the vibrations at Γ", "program": "dft", "known_error": "In our tests on six simple semiconductors and halides, the electrons' coupling lay within 20% of the value that follows from measurements in five (listed by Devreese, arXiv:cond-mat/0004497) and was half of it in CuCl (whose measured phonon we took from memory), and holes, edges of d or f bands and compounds of Pb, Bi or Po weren't tested."}, "notes": ["Spin–orbit coupling is left out. Where an edge is made of the levels of Au, other than s levels, it can change that carrier's mass severalfold, and the other values change with the mass.", "Masses are in electron masses, at the polar phonons' energy from each band edge, and α is the Fröhlich coupling. The model leaves out short-range forces, which can trap a carrier whatever its α.", "Here k is in the reciprocal vectors of the cell that is given."], "caution": "Some of these results are doubtful; see the notes after them.", "structure": {"cell": {"a": 12.907, "b": 7.536, "c": 6.506, "beta": 118.89}, "sites": [["Au", "2a", 0, 0, 0], ["Au", "2a", 0.3034, 0, 0.8752], ["Au", "2a", 0.6005, 0, 0.7998], ["P", "2a", 0.0996, 0, 0.7559], ["P", "2a", 0.5121, 0, 0.0583], ["P", "2a", 0.7823, 0, 0.7498], ["P", "4b", 0.0161, 0.2347, 0.5353], ["P", "4b", 0.0747, 0.2513, 0.2644], ["P", "4b", 0.2642, 0.2688, 0.5254], ["P", "4b", 0.3336, 0.3492, 0.292]], "relaxed_in": "r²SCAN", "starting_structure": "a calculated one from the Open Quantum Materials Database"}, "values": {"electron_frohlich_coupling": null, "electron_polaron_binding_meV": null, "electron_polaron_mass_m_e": null, "hole_frohlich_coupling": null, "hole_polaron_binding_meV": null, "hole_polaron_mass_m_e": null, "mean_longitudinal_polar_phonon_meV": null}, "ground_state": {"method": "r²SCAN", "program": "dft", "energy_above_hull_meV_per_atom": 20, "magnetic_order": "none"}, "notes_on_the_results": {"notes": ["A polar vibration is so soft that the coupling depends on small errors in the forces. The lowest polar one lies at 26 cm⁻¹, and its kinetic energy is 92% Au. Adding (2.5 meV)² to the square of each vibration's energy changes the coupling by more than our limit of 8%.", "ε∞ is 13.93 and ε₀ is 14.4, and 1/ε∞ − 1/ε₀, as a mean over directions, is 0.00234. The longitudinal polar modes that screen most lie between 3 and 53 meV. One mean stands for them only roughly. Of all this, only ε∞ counts as a value.", "Electrons, at a point near k = (0.33, 0.35, −0.37): the conductivity mass is 0.44, and α uses ⟨√m⟩² = 0.46. Summed over the polar modes, α is 0.06, and with a mean phonon of 13 meV the length √(ħ/2mω) is 25.4 Å. The polaron is bound by 0.75 meV, and its mass is 0.45. Another valley at a point near k = (0.5, 0, −0.61), 0.11 eV further from the gap, is left out. None of these numbers for the electrons counts as a value, since they rest on that soft vibration.", "Holes, at Γ: the conductivity mass is 0.27, and α uses ⟨√m⟩² = 0.32. Summed over the polar modes, α is 0.05, and with a mean phonon of 13 meV the length √(ħ/2mω) is 30.4 Å. The polaron is bound by 0.62 meV, and its mass is 0.27. With the band's anisotropy, the coupling is taken to add to the polaron's mass as α = 0.06 would in a round band. By direction and band, the masses run from about 0.13 to 0.85 or more, so one mass stands for them only roughly. None of these numbers for the holes counts as a value, since they rest on that soft vibration.", "With so narrow a calculated gap, ε∞ and a light band's mass can be far off, and the polarons' values with them.", "The remaining notes are on the crystal's structure and ground state.", "The crystal's relaxation moved far from the starting structure.", "At its size, the gap in r²SCAN is typically 20 to 40% too narrow, by our tests, and can be under half the real one."]}, "run_times": {"this_property": ["r²SCAN DFPT Γ-point phonons, permittivity and Born charges with their ground state (14 atoms, 80 k-points, 252-point k-mesh for the density and further k-points of its own for the field's response): 9.2 min on 16 vCPUs (Intel Xeon).", "r²SCAN single point with band energies, 2 runs (14 atoms, 80 k-points): 13 s (bands at 105 k-points) and 27 s (bands at 393 k-points) on 16 vCPUs (AMD EPYC).", "r²SCAN single point with band energies, 4 runs (14 atoms, 80 k-points): from 10 s (bands at 1 k-point) to 17 s (bands at 15 k-points) on 4 vCPUs (AMD EPYC), summing to 57 s.", "Together these used 2.7 vCPU-hours."]}}